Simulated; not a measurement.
{"formula": "C12H34Gd2N2O26P4", "space_group": "P-1", "property": "effective masses", "method": {"name": "r²SCAN+rVV10 without spin–orbit coupling or phonons, as the bare bands' conductivity masses, averaged over each edge's carriers at 300 K", "program": "The DFT code and BoltzTraP2 26.3.1"}, "notes": ["A carrier's mass is the harmonic mean over directions.", "The distance to the next band is the least at one k-point, among the states within 0.1 eV of the edge.", "A density-of-states mass is that of one band with both spins which would hold as many carriers.", "Spin–orbit coupling on its heavy atoms can change the masses markedly.", "The moments are held in their order, which a real crystal may have lost at 300 K. Another order, even of nearly the same energy, can halve or double a heavy mass.", "Values are capped at 50 mₑ. A heavier mass is only rough, and the interpolation's noise can make it far too light.", "Coordinates of k are in the reciprocal axes of the conventional cell.", "The remaining notes are on the crystal's structure and ground state.", "The gap in r²SCAN+rVV10 is typically 20 to 30% too narrow, by our tests.", "r²SCAN+rVV10 can choose the wrong magnetic order, or give one to a crystal that really has none."], "caution": "Some of these results are doubtful; see the notes after them.", "structure": {"cell": {"a": 9.333, "b": 9.57, "c": 9.572, "alpha": 106.84, "beta": 98.37, "gamma": 110.51}, "sites": [["N", "2i", 0.2397, 0.3311, 0.1878], ["H", "2i", 0.0462, 0.1092, 0.1244], ["H", "2i", 0.1074, 0.235, 0.9597], ["H", "2i", 0.1586, 0.1876, 0.3132], ["H", "2i", 0.1714, 0.3897, 0.2341], ["H", "2i", 0.2536, 0.896, 0.909], ["H", "2i", 0.2347, 0.6581, 0.8137], ["H", "2i", 0.3132, 0.2864, 0.9859], ["H", "2i", 0.3267, 0.4714, 0.4896], ["H", "2i", 0.3507, 0.07, 0.6637], ["H", "2i", 0.3831, 0.7929, 0.7979], ["H", "2i", 0.4255, 0.8245, 0.5588], ["H", "2i", 0.4003, 0.3217, 0.4553], ["H", "2i", 0.4352, 0.8229, 0.3951], ["H", "2i", 0.4356, 0.5515, 0.2845], ["H", "2i", 0.473, 0.7202, 0.1254], ["H", "2i", 0.4843, 0.3838, 0.2375], ["H", "2i", 0.494, 0.043, 0.7483], ["Gd", "2i", 0.0891, 0.7257, 0.3176], ["C", "2i", 0.0313, 0.4433, 0.4525], ["C", "2i", 0.0825, 0.0417, 0.5587], ["C", "2i", 0.1681, 0.1689, 0.1976], ["C", "2i", 0.226, 0.3248, 0.0283], ["C", "2i", 0.406, 0.432, 0.2879], ["C", "2i", 0.4184, 0.4387, 0.4493], ["P", "2i", 0.2433, 0.5154, 0.0118], ["P", "2i", 0.2624, 0.0304, 0.1493], ["O", "2i", 0.03, 0.327, 0.4873], ["O", "2i", 0.081, 0.48, 0.3474], ["O", "2i", 0.1063, 0.1582, 0.6734], ["O", "2i", 0.1523, 0.4733, 0.8506], ["O", "2i", 0.1586, 0.8878, 0.1798], ["O", "2i", 0.1815, 0.9833, 0.5269], ["O", "2i", 0.1882, 0.5962, 0.1382], ["O", "2i", 0.2401, 0.9937, 0.9753], ["O", "2i", 0.2704, 0.7585, 0.7951], ["O", "2i", 0.3614, 0.7891, 0.4553], ["O", "2i", 0.4227, 0.6204, 0.0304], ["O", "2i", 0.4361, 0.1043, 0.2378], ["O", "2i", 0.4629, 0.1248, 0.7279]], "relaxed_in": "r²SCAN+rVV10", "starting_structure": "a measured one from the Crystallography Open Database"}, "values": {"electron_mass_mₑ": "over 50", "electron_masses_by_direction_mₑ": {"at 13° from a": "over 50", "at 17° from [01−1]": "over 50", "at 21° from the normal to the ac plane": "over 50"}, "electron_density_of_states_mass_mₑ": 18, "effective_density_of_conduction_states_at_300_K_per_cm3": 1.9e+21, "conduction_bottom_at": "zone-boundary point k = (0, 0.5, 0)", "distance_to_the_next_conduction_band_of_its_spin_eV": 0.07, "distance_to_the_conduction_bottom_of_the_other_spin_eV": 0.0, "hole_mass_mₑ": "over 50", "hole_masses_by_direction_mₑ": {"along [011]": 25, "at 10° from [101]": "over 50", "at 11° from [110]": "over 50"}, "hole_density_of_states_mass_mₑ": 14, "effective_density_of_valence_states_at_300_K_per_cm3": 1.3e+21, "valence_top_at": "zone-boundary point k = (0.5, 0, 0)", "distance_to_the_next_valence_band_of_its_spin_eV": 0.09, "distance_to_the_valence_top_of_the_other_spin_eV": 0.01}, "ground_state": {"method": "r²SCAN+rVV10", "program": "dft", "energy_above_hull_meV_per_atom": 134, "magnetic_order": "ferromagnetic", "kind_of_order_is_decided_in_this_method": false}, "notes_on_the_results": {"notes": ["Electrons, whose edge lies at the zone-boundary point k = (0, 0.5, 0): 320 mₑ at 13° from a, 380 at 17° from [01−1] and 1000 at 21° from the normal to the ac plane, with a harmonic mean of 450. Their density-of-states mass, that of one band with both spins which would hold as many carriers as all their valleys do, is 17.8 mₑ. At the edge's own wavevector, the next band of its spin lies 0.08 eV higher. Among the states within 0.1 eV of the edge, that vertical distance falls to about 0.07 eV. The other spin's edge lies at about the same level.", "Holes, whose edge lies at the zone-boundary point k = (0.5, 0, 0): 24.8 mₑ along [011], 590 at 10° from [101] and 900 at 11° from [110], with a harmonic mean of 70. Their density-of-states mass, that of one band with both spins which would hold as many carriers as all their valleys do, is 13.9 mₑ. At the edge's own wavevector, the next band of its spin lies 0.17 eV lower. Among the states within 0.1 eV of the edge, that vertical distance falls to about 0.09 eV. The other spin's edge lies about 0.01 eV lower.", "The conduction bottom may be gadolinium's empty 4f level, as it chiefly was in 13 of the 29 crystals with Gd and a gap over 4 eV whose edges we analysed. The electrons' masses then depend strongly on where that level falls, and in one repeat a second code's was nearly three times as heavy.", "The remaining notes are on the crystal's structure and ground state.", "The magnetic order is undecided, since the lowest states are too close to rank with confidence."], "on_the_method": {"known_error": "We have no test on magnets or on bands as narrow as its electrons' and holes', whose masses depend strongly on the functional, and whose real carriers often hop as small polarons."}}, "run_times": {"this_property": ["r²SCAN+rVV10 single point with band energies, 6 runs (80 atoms, 4×4×4 k-mesh, spin-polarised): from 1.8 min (bands at 50 k-points) to 4.2 min (bands at 160 k-points) on 16 vCPUs (AMD EPYC), summing to 19 min.", "BoltzTraP2, band interpolation and Boltzmann transport (80 atoms, 10 bands, 50 irreducible k-points): 2 s on 4 vCPUs (AMD EPYC).", "Together these used 5.0 vCPU-hours."]}}